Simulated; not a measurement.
{"formula": "Cu2Al2TeS3", "space_group": "C2", "property": "band gap under pressure", "method": {"name": "r²SCAN, from cells of slightly less and more volume with the shape and atoms relaxed, at 0 K", "program": "dft", "known_error": "In our tests of r²SCAN on nine mostly stiff crystals without moments, the gap's dE/d ln V was on average 1.0 eV from the measured one and its dE/dP 7 meV per GPa, though a soft crystal's error per GPa can be many times that."}, "notes": ["The slopes leave out spin–orbit coupling, which can change them.", "The remaining notes are on the crystal's structure and ground state.", "r²SCAN puts Cu's and Ag's filled d levels too high, so such a compound's gap is typically 0.6 to 1.1 eV too narrow, and can close."], "values": {"gap_slope_with_pressure_meV_per_GPa": 20.0, "gap_slope_with_log_volume_eV": -1.53, "least_direct_gap_slope_with_log_volume_eV": -1.53, "hydrostatic_bulk_modulus_GPa": 76.8}, "structure": {"cell": {"a": 12.073, "b": 5.477, "c": 5.485, "beta": 116.09}, "sites": [["Cu", "4c", 0.1373, 0, 0.8612], ["Al", "4c", 0.1321, 0.5441, 0.4006], ["Te", "2a", 0, 0.2658, 0], ["S", "2b", 0, 0.7727, 0.5], ["S", "4c", 0.25, 0.2785, 0.7402]], "relaxed_in": "r²SCAN", "starting_structure": "a calculated one from the Open Quantum Materials Database"}, "ground_state": {"method": "r²SCAN", "program": "dft", "energy_above_hull_meV_per_atom": 46, "band_gap_eV": 1.62, "band_gap_with_spin_orbit_eV": 1.61, "magnetic_order": "none"}, "notes_on_the_results": {"notes": ["With 2% less and more volume (steps of 0.02 in ln V), and the shape and atoms relaxed, the pressure changes by +1.61 and −1.46 GPa, which is a bulk modulus of 76.8 GPa. Each 1% of volume changes a by 0.30%, b by 0.33% and c by 0.38%, and the angles too.", "The r²SCAN gap changes by +27 meV when squeezed and by −34 meV when stretched, so dE/d ln V is −1.53 eV and dE/dP is 20.0 meV per GPa.", "The gap stays direct, so the least direct gap has nearly the same slope."]}, "run_times": {"this_property": ["r²SCAN relaxation in a fixed cell, 7 runs (8 atoms, 245 k-points): from 8 s (1 step) to 21 s (5 steps) on 16 vCPUs (AMD EPYC), summing to 1.8 min.", "r²SCAN single point with band energies, 3 runs (8 atoms, 60 k-points, bands at 42 k-points): 10 to 14 s each on 4 vCPUs (AMD EPYC), summing to 37 s.", "Together these used 32 vCPU-minutes."]}}